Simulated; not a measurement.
{"formula": "TiSnS4", "space_group": "P2/m", "property": "plasma frequency and Fermi velocity", "method": {"name": "r²SCAN+rVV10", "program": "The DFT code and BoltzTraP2 26.3.1", "known_error": "In our tests on 28 metals, its plasma frequencies missed the measured ones by 13% in the median and were mostly too high, most of all in the magnets Fe and FeSn, at 1.7 and 2.6 times the measured."}, "notes": ["BoltzTraP2 interpolated the bands from 1159 irreducible k-points. The sums over the Fermi surface are at 300 K, without spin–orbit coupling. The plasma frequency is Drude's, unscreened. All electrons are taken to have one mean free path λ, which isn't calculated. Correlations that make electrons heavier are left out."], "caution": "Some of these results are doubtful; see the notes after them.", "structure": {"cell": {"a": 6.24, "b": 3.535, "c": 5.831, "beta": 91.04}, "sites": [["Ti", "1a", 0, 0, 0], ["Sn", "1e", 0.5, 0.5, 0], ["S", "2m", 0.3207, 0, 0.7532], ["S", "2n", 0.1543, 0.5, 0.2406]], "relaxed_in": "r²SCAN+rVV10", "starting_structure": "a calculated one from the Alexandria database"}, "values": {"plasma_frequency_eV": 0.49, "rms_fermi_velocity_1e5_m_per_s": 1.87, "resistivity_times_mean_free_path_1e-16_ohm_m2": 430, "lowest_plasma_frequency_eV": 0.41, "highest_plasma_frequency_eV": 0.54, "resistivity_times_mean_free_path_along_best_axis_1e-16_ohm_m2": 305, "resistivity_times_mean_free_path_along_worst_axis_1e-16_ohm_m2": 602}, "ground_state": {"method": "r²SCAN+rVV10", "program": "dft", "energy_above_hull_meV_per_atom": 73, "magnetic_order": "none"}, "notes_on_the_results": {"notes": ["The plasma frequency is 0.54 eV at 15° from [101], 0.52 at 11° from [10−1] and 0.41 along b, with a root mean square of 0.49. On their own k-mesh, these sums have 0.057 states per eV and atom at the Fermi level.", "The resistivity times λ is 305 × 10⁻¹⁶ Ω m² at 2° from the normal to the ab plane, 489 at 2° from a and 602 along b, with a harmonic mean of 430.", "In this method it has few carriers, whose number rests on a slight overlap of the bands, so these figures are only rough.", "The remaining notes are on the crystal's structure and ground state.", "The ground state's bands, in r²SCAN+rVV10, touch or overlap only slightly, and that functional can close a real gap."]}, "run_times": {"this_property": ["r²SCAN+rVV10 single point with band energies, 5 runs (6 atoms, 350 k-points): from 5 s (bands at 462 k-points) to 13 s (bands at 1,159 k-points) on 16 vCPUs, summing to 41 s.", "BoltzTraP2, band interpolation and Boltzmann transport, 3 runs (6 atoms, 4 bands): from 3 s (168 irreducible k-points) to 7 s (1,159 irreducible k-points) on 4 vCPUs (Intel Xeon), summing to 13 s.", "Together these used 12 vCPU-minutes."]}}